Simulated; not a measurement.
{"formula": "AuSbF6", "space_group": "Fm-3m", "property": "lattice thermal conductivity", "of": {"temperature_K": 300}, "method": {"name": "harmonic phonons by finite displacements in r²SCAN", "program": "Our DFT code for the forces and phonopy 4.13 for the interpolation, with our own scripts for the force constants and sums", "known_error": "In our tests of r²SCAN, 11 of 136 crystals with a measured structure had an imaginary mode, and in 7 crystals whose lowest mode was at 20i to 73i cm⁻¹, VASP's lay within 9 cm⁻¹ of it."}, "notes": ["The values leave out spin–orbit coupling.", "The remaining notes are on the crystal's structure and ground state.", "With spin–orbit coupling a gap in r²SCAN is usually too narrow, so it needn't be nearer the real one than the gap without."], "caution": "Some of these results are doubtful; see the notes after them.", "structure": {"cell": {"a": 8.735}, "sites": [["Au", "4a", 0, 0, 0], ["Sb", "4b", 0.5, 0.5, 0.5], ["F", "24e", 0.2821, 0, 0]], "relaxed_in": "r²SCAN", "starting_structure": "a calculated one from the Alexandria database"}, "values": {"conductivity_W_per_m_K": null}, "ground_state": {"method": "r²SCAN", "program": "our DFT code", "energy_above_hull_meV_per_atom": 83, "magnetic_order": "none"}, "notes_on_the_results": {"notes": ["No conductivity was calculated, since the Boltzmann equation needs every phonon to be real.", "There are imaginary modes at 3 of the 3 wavevectors that were calculated. The lowest calculated mode is 36i cm⁻¹ at Γ. It has 100% of its kinetic energy on F. F moves furthest. So the crystal would distort at 0 K, unless zero-point motion prevents it. Heat can make such a structure stable, which harmonic phonons can't show.", "The remaining notes are on the crystal's structure and ground state.", "In our tests on compounds of Rh, Ir, Pd, Pt or Au with oxygen or a halogen, so narrow a gap in r²SCAN was typically 45 to 65% narrower than HSE06's, which may itself be too wide."]}, "run_times": {"this_property": ["Our DFT code, r²SCAN single point (8 atoms, 8×8×8 k-mesh): 9 s on 4 vCPUs (AMD EPYC).", "Our DFT code, r²SCAN single point, 11 runs: from 14 s (8 atoms, 8×8×8 k-mesh) to 32 s (16 atoms, 256 k-points) on 16 vCPUs (AMD EPYC), summing to 4.5 min.", "Our DFT code, r²SCAN DFPT permittivity and Born charges with their ground state (8 atoms, 6×6×6 k-mesh, further k-points of its own for the field's response): 18 s on 16 vCPUs (AMD EPYC).", "phonopy, phonon spectrum and thermal properties from given force constants (8 atoms): 3 s on 4 vCPUs (AMD EPYC).", "phonopy, phonon density of states from given force constants (8 atoms): 2 s on 4 vCPUs (AMD EPYC).", "Together these used 79 vCPU-minutes."]}}